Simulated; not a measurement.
{"formula": "CaNi2P2", "space_group": "I4/mmm", "property": "phonon-limited electrical resistivity", "method": {"name": "Harmonic phonons and their coupling to the electrons by linear response in r²SCAN, without spin–orbit coupling, and then the Boltzmann equation, whose result our own script scales to the converged plasma energy", "program": "dft", "known_error": "In our tests it gave 0.35 to 1.6 times the measured resistivities of 37 compounds, and typically 0.85 times."}, "notes": ["The mesh of phonons stands for a supercell 11 Å wide. The electrons' smearing of 0.4 eV, with which the phonons were calculated, can hide a weak charge-density wave. For the sums over the Fermi surface, the phonons and their coupling were interpolated onto a much denser mesh.", "The resistivity that is given without an axis is the inverse of the conductivity's mean over directions, the mean free path is a mean too, and the plasma energy a root mean square.", "Spin fluctuations are left out, and if they are strong here they would add to the resistivity.", "In our tests on 20 superconductors, λ in r²SCAN was typically 1.5 times the value inferred from experiment."], "caution": "Some of these results are doubtful; see the notes after them.", "values": {"resistivity_300K_microohm_cm": 14, "resistivity_by_axis_300K_microohm_cm": {"a": 18, "c": 9.6}, "resistivity_rise_300K_percent_per_K": 0.38, "resistivity_77K_microohm_cm": 1.8, "resistivity_of_8nm_wire_along_best_of_three_axes_300K_microohm_cm": 20, "current_weighted_mean_free_path_300K_nm": 9.9, "drude_lifetime_300K_fs": 16, "electronic_thermal_conductivity_by_wiedemann_franz_300K_W_per_m_K": 52, "plasma_energy_eV": 4.7, "plasma_energy_by_axis_eV": {"a": 4.4, "c": 5.3}, "root_mean_square_fermi_speed_1e6_m_per_s": 0.54, "states_of_both_spins_at_fermi_level_per_eV_per_atom": 0.4, "electron_phonon_coupling_lambda": 0.28, "transport_electron_phonon_coupling": 0.3, "phonon_energy_below_which_half_of_the_transport_coupling_lies_meV": 18, "phonon_energy_below_which_half_of_the_resistivity_at_77K_lies_meV": 16}, "structure": {"cell": {"a": 3.891, "c": 9.31}, "sites": [["Ca", "2a", 0, 0, 0], ["Ni", "4d", 0, 0.5, 0.25], ["P", "4e", 0, 0, 0.3751]], "relaxed_in": "r²SCAN", "starting_structure": "a calculated one from the Materials Project"}, "ground_state": {"method": "r²SCAN", "program": "dft", "energy_above_hull_meV_per_atom": 0, "magnetic_order": "none"}, "notes_on_the_results": {"notes": ["In μΩ cm, the resistivity is 1207 times the transport coupling, λ_tr, over the square of the plasma energy in eV, times 0.92 for how fully 300 K excites the phonons, and times 0.92 for the rest: the current favours the states that scatter least, and the bands change within kT of the Fermi level. The rise with temperature and the value at 77 K are by Ziman's formula, which at 77 K lay 10 to 80% above the full Boltzmann equation in our tests.", "The wire is a square one along c, the best of three directions at right angles, whose walls scatter every electron diffusely. Wires in other directions may differ: in our two tests on cubic metals, they gave up to 7% more in NiAl, and about twice as much in ReO₃.", "The mean free path isn't scaled to the converged plasma energy, and its convergence with the mesh for the Fermi surface wasn't checked. With an eighth of the points on the mesh for the Fermi surface, the resistivity comes out within 1%, and the wire's differs by 8%. The full mesh's density of states is within 3% of the converged one. The phonons' own mesh wasn't refined. At q = (0.5, 0, 0.5) in the reciprocal axes of the cell that is given, where a distortion would double the primitive cell, the phonons are merely interpolated, so an instability there could be missed."]}, "run_times": {"this_property": ["r²SCAN single point, 2 runs (5 atoms): 5 s (128 k-points) and 10 s (1,600 k-points) on 4 vCPUs (AMD EPYC).", "r²SCAN relaxation (5 atoms, 512 k-points, 2 steps): 7 s on 4 vCPUs (AMD EPYC).", "r²SCAN DFPT electron–phonon coupling with its ground state, Boltzmann resistivity and Eliashberg equations (5 atoms, 432 k-points, 16-point q-mesh, 8,192-point fine k- and q-mesh): 31 min on 16 vCPUs (AMD EPYC).", "Together these used 8.3 vCPU-hours."]}}